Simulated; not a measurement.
{"formula": "Pd3AuSn2", "space_group": "P-3m1", "property": "plasma frequency and Fermi velocity", "method": {"name": "r²SCAN", "program": "The DFT code and BoltzTraP2 26.3.1", "known_error": "In our tests on 28 metals, its plasma frequencies missed the measured ones by 13% in the median and were mostly too high, most of all in the magnets Fe and FeSn, at 1.7 and 2.6 times the measured."}, "notes": ["BoltzTraP2 interpolated the bands from 606 irreducible k-points. The sums over the Fermi surface are at 300 K, without spin–orbit coupling. The plasma frequency is Drude's, unscreened. All electrons are taken to have one mean free path λ, which isn't calculated. Correlations that make electrons heavier are left out."], "structure": {"cell": {"a": 4.575, "c": 5.736}, "sites": [["Pd", "1a", 0, 0, 0], ["Pd", "2d", "1/3", "2/3", 0.2827], ["Au", "1b", 0, 0, 0.5], ["Sn", "2d", "1/3", "2/3", 0.7873]], "relaxed_in": "r²SCAN", "starting_structure": "a calculated one from the Materials Project"}, "values": {"plasma_frequency_eV": 6.17, "rms_fermi_velocity_1e5_m_per_s": 7.89, "resistivity_times_mean_free_path_1e-16_ohm_m2": 11.7, "lowest_plasma_frequency_eV": 5.19, "highest_plasma_frequency_eV": 6.61, "resistivity_times_mean_free_path_along_best_axis_1e-16_ohm_m2": 10.3, "resistivity_times_mean_free_path_along_worst_axis_1e-16_ohm_m2": 16.1}, "ground_state": {"method": "r²SCAN", "program": "dft", "energy_above_hull_meV_per_atom": 46, "magnetic_order": "none"}, "notes_on_the_results": {"notes": ["The plasma frequency is 6.61 eV in the ab plane and 5.19 along c, with a root mean square of 6.17. On their own k-mesh, these sums have 0.41 states per eV and atom at the Fermi level.", "The resistivity times λ is 10.3 × 10⁻¹⁶ Ω m² in the ab plane and 16.1 along c, with a harmonic mean of 11.7."]}, "run_times": {"this_property": ["r²SCAN single point with band energies, 2 runs (6 atoms, 525 k-points): 12 s (bands at 94 k-points) and 19 s (bands at 231 k-points) on 4 vCPUs (AMD EPYC).", "r²SCAN single point with band energies, 3 runs (6 atoms, 525 k-points): from 10 s (bands at 606 k-points) to 12 s (bands at 320 k-points) on 16 vCPUs (AMD EPYC), summing to 33 s.", "BoltzTraP2, band interpolation and Boltzmann transport, 3 runs (6 atoms, 4 bands): from 7 s (94 irreducible k-points) to 12 s (606 irreducible k-points) on 4 vCPUs (AMD EPYC), summing to 28 s.", "Together these used 13 vCPU-minutes."]}}